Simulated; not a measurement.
{"formula": "ZnMnTa2O8", "space_group": "C2", "property": "Bader charges", "method": {"name": "r²SCAN+U (U = 1.7 eV on Mn), with Bader's analysis of the density", "program": "our DFT code", "known_error": "In our tests on over 100 crystals, our DFT code's and VASP's mean charges of an element differed by 0.01 e in the median, and by about 0.3 e at most, in perchlorates, where our DFT code's match a calculation with all the electrons."}, "notes": ["Sites are numbered by element in the order of the structure's list, and are given only where an element's atoms differ by 0.05 e or more.", "A Bader charge is not an oxidation state: in a salt it's usually smaller, and in an alloy it also counts how the atoms share the space.", "Our own script averages the atoms' charges, and gives any maximum of the density on a bond between two like atoms of a non-metal or metalloid to those atoms.", "The values leave out spin–orbit coupling.", "The remaining notes are on the crystal's structure and ground state.", "In our tests on oxides, the gap in r²SCAN with a U missed measured ones by 0.5 eV on average, and was about as often too wide as too narrow.", "r²SCAN+U can choose the wrong magnetic order, or give one to a crystal that really has none."], "caution": "The crystal's structure or ground state is in some doubt; see the notes after the results.", "structure": {"cell": {"a": 19.65, "b": 5.599, "c": 4.931, "beta": 105.39}, "sites": [["Zn", "4c", 0.242, 0, 0.2231], ["Mn", "2a", 0, 0.9615, 0], ["Mn", "2b", 0, 0.6627, 0.5], ["Ta", "4c", 0.1248, 0.5047, 0.103], ["Ta", "4c", 0.1214, 0.123, 0.5951], ["O", "4c", 0.0543, 0.7081, 0.2311], ["O", "4c", 0.0539, 0.9176, 0.733], ["O", "4c", 0.0594, 0.188, 0.2158], ["O", "4c", 0.0606, 0.4441, 0.72], ["O", "4c", 0.1694, 0.416, 0.4886], ["O", "4c", 0.1694, 0.2137, 0.9844], ["O", "4c", 0.1874, 0.9359, 0.516], ["O", "4c", 0.1926, 0.6946, 1.028]], "relaxed_in": "r²SCAN+U (U = 1.7 eV on Mn)", "starting_structure": "a calculated one from the Materials Project"}, "values": {"mean_charges_e": {"Zn": 1.45, "Mn": 2.06, "Ta": 2.98, "O": -1.18}, "charges_of_unlike_sites_e": {"O1": -1.16, "O2": -1.17, "O3": -1.18, "O4": -1.18, "O5": -1.23, "O6": -1.25, "O7": -1.13, "O8": -1.16}, "mean_basin_volumes_Å3": {"Zn": 9.4, "Mn": 6.7, "Ta": 9.3, "O": 12.0}}, "ground_state": {"method": "r²SCAN+U", "program": "our DFT code", "energy_above_hull_meV_per_atom": 70, "magnetic_order": "ferromagnetic", "kind_of_order_is_decided_in_this_method": false}, "notes_on_the_results": {"notes": ["The remaining notes are on the crystal's structure and ground state.", "The crystal's relaxation moved far from the starting structure.", "The magnetic order is undecided, since the lowest states are too close to rank with confidence.", "The gap depends on the order: in r²SCAN+U and on the same k-points, another state, with opposed spins and no net moment, has a gap that is 0.08 eV wider."]}, "run_times": {"this_property": ["Our DFT code, r²SCAN+U single point with Bader charges (24 atoms, 160 k-points, spin-polarised): 65 s on 16 vCPUs (AMD EPYC)."]}}